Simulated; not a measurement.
{"formula": "Ag3AsSe3", "space_group": "R3c", "property": "orbital make-up of the electronic states", "method": {"name": "r²SCAN, with Löwdin's projections of the states", "program": "our DFT code", "known_error": "In our tests on 61 crystals, our DFT code and VASP agreed within 0.05 eV on a centre and 1 point on a share nine times in ten, but another choice of orbitals often changes a share by 10 to 60% of itself, and typically moves a centre by 0.1 eV, or by 0.3 for an early metal's d and 0.7 for a metal's p."}, "notes": ["Our DFT code projects the states on free atoms' orbitals, made orthogonal by Löwdin's method, and our own script averages over energy, so counts and shares are approximate.", "A shell's centre is the mean energy of the middle 80% of its filled states, over all its element's atoms, and its marks are the means around their 10% and 90% points. Its count includes its share of the bonds, so a formally empty shell has one too.", "Energies are from the valence-band top, and states are counted down to −12 eV, or −17 for As 4s, As 4p and Se 4p. A shell may have gaps between its marks, so its centre is a mean and needn't be a level. Weight in a distant band can pull a mark far out, and the centre too.", "The shares of the highest filled and the lowest empty state are means over any states that are degenerate with them. Those within 0.3 eV can differ, since a flatter band nearby can outweigh that state.", "The rest of the states lies in shells that aren't named, such as most elements' outer s, or in no orbital, as between the atoms. Most metals' empty p shells aren't projected on, so their neighbours' counts and shares take in part of that weight.", "These states are calculated without spin–orbit coupling, which would split Se 4p.", "The remaining notes are on the crystal's structure and ground state.", "A real form can lie above another if it is made at high pressure or temperature. DFT can also misrank two forms, as r²SCAN puts rutile above anatase, and hcp Co above bcc.", "r²SCAN puts Cu's and Ag's filled d levels too high, so such a compound's gap is typically 0.6 to 1.1 eV too narrow, and can close."], "caution": "The crystal's structure or ground state is in some doubt; see the notes after the results.", "structure": {"cell": {"a": 11.389, "c": 8.957}, "sites": [["Ag", "18b", 0.0306, 0.4071, 0], ["As", "6a", 0, 0, 0.1219], ["Se", "18b", 0.2132, 0.4517, 0.6569]], "relaxed_in": "r²SCAN", "starting_structure": "a measured one from the Crystallography Open Database"}, "values": {"filled_shells": {"Ag 4d": {"electrons_per_atom": 9.8, "centre_eV": -4.06, "lower_mark_eV": -5.2, "upper_mark_eV": -2.7}, "As 4s": {"electrons_per_atom": 1.8, "centre_eV": -11.13, "lower_mark_eV": -15.1, "upper_mark_eV": -3.9}, "As 4p": {"electrons_per_atom": 2.9, "centre_eV": null, "lower_mark_eV": null, "upper_mark_eV": -1.7}, "Se 4p": {"electrons_per_atom": 4.6, "centre_eV": -3.45, "lower_mark_eV": -6.1, "upper_mark_eV": -1.2}}, "shares_within_0.3_eV_of_the_valence_band_top_percent": {"Se 4p": 61, "Ag 4d": 19, "As 4p": 5, "As 4s": 1, "the rest": 15}, "shares_within_0.3_eV_of_the_conduction_band_bottom_percent": {"As 4p": 31, "Se 4p": 26, "Ag 4d": 4, "As 4s": 3, "the rest": 37}, "shares_of_the_highest_filled_state_percent": {"Se 4p": 58, "Ag 4d": 18, "As 4p": 6, "As 4s": 1, "the rest": 17}, "shares_of_the_lowest_empty_state_percent": {"Se 4p": 34, "As 4p": 28, "As 4s": 7, "Ag 4d": 5, "the rest": 26}}, "ground_state": {"method": "r²SCAN", "program": "our DFT code", "energy_above_hull_meV_per_atom": 18, "magnetic_order": "none"}, "notes_on_the_results": {"notes": ["Part of As 4p lies far down, among the s bands, which pull its lower mark down to −10.7 eV, and can pull its centre too, which comes out at −4.50 eV, so neither is given as a value.", "The remaining notes are on the crystal's structure and ground state.", "The crystal lies 18 meV per atom above another structure of this formula, in space group Pnma."]}, "run_times": {"this_property": ["Our DFT code, r²SCAN single point with density of states (14 atoms, 4×4×4 k-mesh, 9×9×9 k-mesh for the density of states): 40 s on 16 vCPUs (AMD EPYC)."]}}